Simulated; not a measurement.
{"formula": "RhSe", "space_group": "R3m", "property": "electric field gradients and quadrupole couplings", "method": {"name": "r²SCAN", "program": "dft", "known_error": "In our tests on 74 crystals, 83 quadrupole couplings of various elements lay typically 10% from the measured ones, and within 25% four times in five, though small ones can be far off."}, "notes": ["The gradients are for atoms at rest. Vzz is the tensor's principal value of largest size."], "caution": "Some of these results are doubtful; see the notes after them.", "values": {"sites": {"Rh": {"Vzz_1e21_V_per_m2": 6.67, "asymmetry": 0.92, "Vzz_axis": "along c"}, "Se": {"Vzz_1e21_V_per_m2": -3.79, "asymmetry": 0.08}}}, "structure": {"cell": {"a": 10.56, "c": 3.338}, "sites": [["Rh", "9b", 0.0869, 0.9131, 0], ["Se", "9b", 0.2191, 0.7809, 0.1355]], "relaxed_in": "r²SCAN", "starting_structure": "a calculated one from the Alexandria database"}, "ground_state": {"method": "r²SCAN", "program": "dft", "energy_above_hull_meV_per_atom": 58, "magnetic_order": "none"}, "notes_on_the_results": {"notes": ["By Löwdin's projections, Rh's d orbitals hold 8.29 electrons, and dxy + dx²−y² − (dxz + dyz)/2 − dz² is +0.07, with z along the axis of Vzz. These counts move charge from anions to cations, so they compare only between sites with like neighbours, and to about 0.03 electron. A positive imbalance makes Vzz more positive, but uneven p orbitals, which aren't counted, often outweigh it.", "At Se, a coarser mesh of k-points may change the gradient by up to a quarter, or by 0.04 × 10²¹ V/m² where it is small.", "Where the asymmetry is near 1, Vzz's sign and axis say little."]}, "run_times": {"this_property": ["r²SCAN single point with electric field gradients (6 atoms, 4,394 k-points): 21 s on 16 vCPUs (AMD EPYC).", "r²SCAN single point with electric field gradients (6 atoms, 2,000 k-points): 42 s on 4 vCPUs (AMD EPYC).", "r²SCAN single point (6 atoms, 1,024 k-points): 34 s on 4 vCPUs (AMD EPYC).", "Together these used 11 vCPU-minutes."]}}